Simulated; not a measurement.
{"formula": "CaCu5Si2", "space_group": "Immm", "property": "electric field gradients and quadrupole couplings", "method": {"name": "r²SCAN", "program": "dft", "known_error": "In our tests on 74 crystals, 83 quadrupole couplings of various elements lay typically 10% from the measured ones, and within 25% four times in five, though small ones can be far off."}, "notes": ["The gradients are for atoms at rest. Vzz is the tensor's principal value of largest size. A coupling is the size of eQVzz/h, for the isotope's tabulated quadrupole moment Q (Stone, IAEA, INDC(NDS)-0833, 2021). A site's number counts its element's sites in the structure's order."], "caution": "Some of these results are doubtful; see the notes after them.", "structure": {"cell": {"a": 3.847, "b": 6.71, "c": 9.111}, "sites": [["Ca", "2a", 0, 0, 0], ["Cu", "2d", 0.5, 0, 0.5], ["Cu", "8l", 0, 0.1814, 0.35], ["Si", "4j", 0.5, 0, 0.2493]], "relaxed_in": "r²SCAN", "starting_structure": "a calculated one from the Alexandria database"}, "values": {"sites": {"Ca": {"Vzz_1e21_V_per_m2": -1.3, "asymmetry": 0.82, "isotope": "43Ca", "quadrupole_coupling_size_MHz": 1.28, "highest_NQR_line_MHz": 0.255}, "Cu1": {"Vzz_1e21_V_per_m2": 3.59, "asymmetry": 0.5, "Vzz_axis": "along b", "isotope": "63Cu", "quadrupole_coupling_size_MHz": 19.1, "highest_NQR_line_MHz": 9.93}, "Cu2": {"Vzz_1e21_V_per_m2": -2.27, "asymmetry": 0.45, "Vzz_axis": "along b (towards a neighbouring Cu)", "isotope": "63Cu", "quadrupole_coupling_size_MHz": 12.1, "highest_NQR_line_MHz": 6.23}, "Si": {"Vzz_1e21_V_per_m2": -1.64, "asymmetry": 0.87}}}, "ground_state": {"method": "r²SCAN", "program": "dft", "energy_above_hull_meV_per_atom": 62, "magnetic_order": "none"}, "notes_on_the_results": {"notes": ["By Löwdin's projections, Cu1's d orbitals hold 9.75 electrons, and dxy + dx²−y² − (dxz + dyz)/2 − dz² is −0.07, with z along the axis of Vzz; Cu2's d orbitals hold 9.72 electrons, and dxy + dx²−y² − (dxz + dyz)/2 − dz² is +0.05, with z along the axis of Vzz. These counts move charge from anions to cations, so they compare only between sites with like neighbours, and to about 0.03 electron. A positive imbalance makes Vzz more positive, but uneven p orbitals, which aren't counted, often outweigh it.", "At Ca and Si, a coarser mesh of k-points may change the gradient by up to a quarter, or by 0.04 × 10²¹ V/m² where it is small.", "Where the asymmetry is near 1, Vzz's sign and axis say little."]}, "run_times": {"this_property": ["r²SCAN single point with electric field gradients, 2 runs (8 atoms): 15 s (1,728 k-points) and 20 s (3,456 k-points) on 16 vCPUs (AMD EPYC).", "r²SCAN single point (8 atoms, 864 k-points): 29 s on 4 vCPUs (AMD EPYC).", "Together these used 11 vCPU-minutes."]}}